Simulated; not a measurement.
{"formula": "SrMnF4", "space_group": "I4_1/a", "property": "surface energy and band edges", "of": {"face": "(1 1 2)", "termination": "F, with 2 F at 0.41 Å beneath it as cut"}, "method": {"name": "r²SCAN+U (U = 1.7 eV on Mn) on a slab, with HSE06 for the band edges that are marked so", "program": "dft", "known_error": "Magnets with a gap are untested, and on ten faces of other crystals ionisation energies were on average 0.8 eV too low in r²SCAN and 0.4 eV off in HSE06, and up to 1.7 and 1.1 too low. No slab in those tests had a U."}, "notes": ["The slab was started in the crystal's magnetic order, and no other was tried at the face.", "The band edges are the crystal's own, and leave out the face's states in the gap.", "The moments are sizes, for each element's outermost atoms, however deep those lie. Each is within a sphere whose radius is about 0.4 of its atom's shortest bond, so a change in that bond at the face changes the value by that alone.", "The cut breaks 7.3 Sr–F (2.47 to 2.50 Å) and 3.7 Mn–F (2.04 Å) bonds per nm², besides 3.7 Mn–F (2.82 Å) contacts, for the two new faces together.", "With a U, the d or f electrons at a face may have several states, and no other was sought.", "The slab is bare and stoichiometric. A learned potential (PET-OMat) chose its cut and starting positions, from which r²SCAN+U relaxed it, with its middle held. A reconstruction may have been missed.", "The remaining notes are on the crystal's structure and ground state.", "In our tests on five chlorides and bromides, the gap in r²SCAN with a U was up to 1.5 eV too narrow. We have tested no fluoride, whose gap may be several eV too narrow.", "r²SCAN+U can choose the wrong magnetic order, or give one to a crystal that really has none."], "structure": {"origin_choice": 2, "cell": {"a": 5.546, "c": 11.447}, "sites": [["Sr", "4a", 0, 0.25, 0.125], ["Mn", "4b", 0, 0.25, 0.625], ["F", "16f", 0.1912, 0.004, 0.7203]], "relaxed_in": "r²SCAN+U (U = 1.7 eV on Mn)", "starting_structure": "a calculated one from the Alexandria database", "slab": {"atoms": 72, "thickness_A": 19.4, "surface_cell": {"a": 6.94, "b": 7.84, "gamma": 90.0}}}, "values": {"surface_energy_J_per_m2": 0.47, "ionisation_energy_eV": 6.35, "electron_affinity_eV": 1.67, "ionisation_energy_hse06_eV": 7.08, "electron_affinity_hse06_eV": 1.27, "gap_at_face_eV": 4.29, "filled_surface_states_above_valence_top_eV": 0.39, "tensile_surface_stress_averaged_over_directions_N_per_m": 1.1, "outer_atoms_move_out_from_slab_middle_A": {"F": -0.47}, "moment_within_spheres_of_topmost_atoms_μB": {"Mn": 4.14}, "their_moment_within_spheres_in_the_crystal_μB": {"Mn": 4.17}}, "ground_state": {"method": "r²SCAN+U", "program": "dft", "energy_above_hull_meV_per_atom": 30, "magnetic_order": "antiferromagnetic"}, "notes_on_the_results": {"notes": ["Relaxing forms new Mn–F bonds of 2.16 Å in place of severed ones."]}, "run_times": {"this_property": ["The learned potential PET-OMat, first guess at the structure, which DFT may not use (12 atoms): 12 s on 4 vCPUs (AMD EPYC).", "The learned potential PET-OMat, screening and relaxations of candidate slabs, 3 runs (at most 96 atoms): from 40 s (1 face) to 6.5 min (13 faces) on 16 vCPUs (AMD EPYC), summing to 8.7 min.", "r²SCAN+U relaxation in a fixed cell, 8 runs (9 k-points, spin-polarised, cell with vacuum): from 22 s (24 atoms, 5 steps) to 2.7 min (60 atoms, 8 steps) on 16 vCPUs (AMD EPYC), summing to 11 min.", "r²SCAN+U single point, 9 runs (spin-polarised, cell with vacuum): from 18 s (24 atoms, 16 k-points) to 85 s (60 atoms, 12 k-points) on 16 vCPUs (AMD EPYC), summing to 6.5 min.", "r²SCAN+U single point, 4 runs (spin-polarised): from 19 s (12 atoms, 60 k-points) to 33 s (24 atoms, 9 k-points, cell with vacuum) on 4 vCPUs (AMD EPYC), summing to 1.7 min.", "r²SCAN+U single point with band energies, 4 runs (spin-polarised, cell with vacuum): from 83 s (36 atoms, 16 k-points, bands at 38 k-points) to 3.9 min (60 atoms, 12 k-points, bands at 29 k-points) on 16 vCPUs (AMD EPYC), summing to 11 min.", "r²SCAN+U single point with band energies, 2 runs (12 atoms, bands at 1 k-point, spin-polarised): 10 s (32 k-points) and 13 s (4×4×4 k-mesh) on 4 vCPUs (AMD EPYC).", "HSE06 single point, 3 runs (spin-polarised): from 12 s (12 atoms, 32 k-points) to 84 s (24 atoms, 9 k-points, cell with vacuum) on 16 vCPUs (AMD EPYC), summing to 2.9 min.", "Together these used 11 vCPU-hours.", "These runs were for 4 cuts of its faces together."]}}